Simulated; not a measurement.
{"film": "amorphous InGaZnO₄ (cooled at 3 K/ps)", "defect": "an oxygen vacancy", "method": "Plane-wave PAW DFT in VASP 6.6.1, with the potentials In_d, Ga_d_GW, Zn, O and H, at 450 eV, in a periodic amorphous cell of about 72 metal atoms, made self-consistent at the one k-point (¼, ¼, ¼). Each run begins with a rough one in PBEsol, which in a charged cell gives a BRMIX warning, as it starts from neutral atoms. Every run is a single point at a structure that r²SCAN relaxed in our DFT code, in a cell that a learned potential had quenched. A defect's structure is a minimum from a search about one site. It needn't be the lowest there, nor its charge the stable one. The cell has one defect for about 100 O, and a uniform background cancels any charge. Its O are matched to the perfect film's by the least movement, which also names any vacant site, and a distance from the defect is from the nearest of that site and its H. r²SCAN and LAK are meta-GGAs, and HSE06 is a screened hybrid. A shift is a core electron's binding energy, as XPS sees it, less its element's mean in the perfect cell. An initial-state shift has no hole, and is that of the depth of r²SCAN's 1s level, for the metals too. A shift with the hole comes from the cost in total energy of taking an electron from one atom's O 1s, In 3d, Ga 2p or Zn 2p shell and out of the cell, while the valence electrons relax, without spin, and the atoms and the other core electrons are held. That cost less the 1s level's depth is set against its mean over eight O, or two atoms of that metal, drawn at random from the perfect cell, and the difference is added to the initial-state shift. A defect's cell is aligned with the perfect one on the levels of the half of the atoms that lie furthest from the defect. The atoms described are any hydroxyl's O, the nearest metal to any H on metal and, where electrons are trapped, the nearby metal or pair of metals whose spheres gain most s electrons in r²SCAN. Beside an H, those must also match the metals that hold the electrons in our DFT code. If that leaves no O or no metal, the most changed one is added, which is that within 4 Å whose 1s level the defect moves most, up or down. In, Ga and Zn count as bonded to O within 2.65, 2.35 and 2.5 Å, and to H within 2.45, 2.2 and 2.25, and H to O within 1.3.", "film's_making": "The film is modelled by 8 cubic, periodic and stoichiometric cells of 168 atoms, with no surface and no hydrogen of their own. A learned potential cooled each from a melt, at 3 K/ps from 1,900 to 700 K, at no pressure. r²SCAN relaxed the cells to zero pressure, though a cube keeps a shear stress of about 1 GPa, and aged them: it put a vacancy (neutral, and +2) or a proton at each O, or a hydride beside each metal atom, relaxed, undid that and relaxed again, and kept any form that was over 0.04 eV lower with no O–O or metal–metal bond. A wider search can still find lower ones. A sputtered or ALD film isn't made so, and its structure may differ.", "known_errors": "An initial-state shift can have the wrong sign beside a defect: in our first 450 or so defects, r²SCAN's hole added 0.4 to 1.0 eV at a hydroxyl, and took 0.3 to 1.0 eV from a metal with trapped electrons, 0.2 ± 0.1 from a hydride's metal and 0.1 ± 0.2 from an O beside a vacancy. Beside a charged defect that was alone, with no free carriers, the shifts would be roughly 0.2 eV higher for each positive charge and lower for each negative one, which can be 100% of them, and that isn't added. The few drawn atoms leave the zero of the shifts with a hole unsure by about 0.04 eV, or 8% of a shift of 0.5 eV. In five defects' cells, a cutoff of 600 eV or four k-points moved r²SCAN's shifts by at most 0.01 eV, or 2% of their mean size. Between gases, such shifts were within about 5% of those of PySCF with all electrons, though each metal had only two or three gases. No larger cell was tried, and no second code has repeated a film.", "lab_check": "Against hydroxyls' measured O 1s shifts in eight crystalline hydroxides and oxyhydroxides, r²SCAN's were 14% (0.16 eV) off on average, mostly too small, which passes our bar of 25%. LAK's and HSE06's were 12% off. In amorphous InGaZnO₄, ZnGa₂O₄ and ZnAl₂O₄, seven separations of O 1s from a metal's line, less the same in that metal's own oxide, were 92% (0.23 eV) off in r²SCAN, which misses that bar, though the sources themselves scatter by 0.1 to 0.3 eV. The shifts of metal–metal bonds in GaSe and InSe had the right sign and were 33% too small, but are too few for a test. No shift at a vacancy or a hydride was checked.", "series": "XPS shifts: oxygen vacancies in amorphous InGaZnO₄ (cooled at 3 K/ps)", "cell": {"name": "cell 1, site 100", "atoms_with_no_defect": "In24 Ga24 Zn24 O96", "side_Å": 12.86, "film's_density_g/cm³": 5.88}, "charge": "0", "metals_about_the_vacant_site_in_the_perfect_film": "Ga3", "atoms_within_4_Å_of_the_defect_or_described_below,_by_their_numbers_in_this_cell,_xyz_in_Å": "the vacant site: 0.00 0.00 0.00; Ga 46: 1.04 -1.37 0.19; Ga 45: 1.00 0.14 -1.64; O 138: -0.72 -1.97 0.10; Ga 24: -1.54 1.76 0.52; O 129: 1.70 -0.63 1.74; O 126: 0.18 2.15 1.30; O 91: 0.09 1.72 -1.97; O 131: -2.51 0.81 -0.82; Ga 47: 1.40 1.11 2.16; O 137: -0.18 -0.89 -2.80; Zn 68: -1.82 -2.24 1.67; In 12: -1.62 0.77 -2.93; O 81: -2.25 1.48 2.16; In 6: -1.06 -2.72 -1.88; O 120: 1.78 -3.01 -0.09; O 136: 2.59 0.68 -2.55; O 115: -1.39 3.47 -0.35; Zn 56: -3.69 -0.84 -0.64; O 124: 0.56 0.78 3.82; O 85: -3.50 -1.36 1.19; Zn 50: 0.54 3.92 0.33", "atoms": [{"line": "O 1s of atom 138", "is": "the most changed O within 4 Å", "neighbours_(and_how_many_O_each_metal_has)": "Ga at 1.86 Å (3 O), Zn at 1.93 Å (4 O), In at 2.15 Å (5 O)", "from_the_defect_Å": 2.1, "in_the_perfect_film": "Ga at 1.80 Å (4 O), Zn at 1.96 Å (4 O), In at 2.16 Å (5 O)", "moved_from_there_Å": 1.32, "initial-state_shift_in_r²SCAN_eV": -0.24, "of_which_the_change_from_the_perfect_film_eV": -0.42, "shift_with_the_hole_eV": {"r²SCAN": -0.4, "LAK": -0.41, "HSE06": -0.41}}, {"line": "Ga 2p of atom 45", "is": "a metal with a share of the trapped electrons", "neighbours": "O at 1.85, 1.91 and 1.95 Å; nearest metal Ga at 2.37 Å", "from_the_defect_Å": 1.92, "in_the_perfect_film": "O at 1.89, 1.89, 1.90, 1.94 and 2.10 Å; nearest metal Ga at 2.78 Å", "moved_from_there_Å": 0.17, "s_electrons_gained_in_r²SCAN": 0.17, "initial-state_shift_in_r²SCAN_eV": 0.21, "of_which_the_change_from_the_perfect_film_eV": -0.11, "shift_with_the_hole_eV": {"r²SCAN": -0.17, "LAK": -0.2, "HSE06": -0.18}}, {"line": "Ga 2p of atom 46", "is": "a metal with a share of the trapped electrons", "neighbours": "O at 1.82, 1.84 and 1.86 Å; nearest metal Ga at 2.37 Å", "from_the_defect_Å": 1.73, "in_the_perfect_film": "O at 1.80, 1.81, 1.86 and 1.89 Å; nearest metal Ga at 2.78 Å", "moved_from_there_Å": 0.53, "s_electrons_gained_in_r²SCAN": 0.06, "initial-state_shift_in_r²SCAN_eV": -0.2, "of_which_the_change_from_the_perfect_film_eV": -0.26, "shift_with_the_hole_eV": {"r²SCAN": -0.52, "LAK": -0.61, "HSE06": -0.54}}], "other_atoms_within_4_Å": {"columns": "the atom (and its neighbours), its distance from the defect in Å, its initial-state shift in r²SCAN, and the change in that from the perfect film, in eV", "rows": ["Ga 24 (4 O, was 5 O) 2.39 0.43 0.35", "O 129 (Ga2Zn) 2.52 0.19 -0.04", "O 126 (Ga2Zn, was InGa2Zn) 2.52 0.32 0.40", "O 91 (In2Ga, was In2Ga2) 2.62 -0.24 0.24", "O 131 (InGaZn2) 2.77 0.52 0.35", "Ga 47 (4 O) 2.80 -0.03 0.01", "O 137 (In3Ga) 2.95 0.54 -0.33", "Zn 68 (4 O) 3.33 -0.66 -0.07", "In 12 (6 O) 3.44 -0.18 0.08", "O 81 (In2Ga) 3.45 -0.63 0.23", "In 6 (5 O, was 4 O) 3.47 0.21 -0.46", "O 120 (InGa2, was Ga3) 3.50 -0.14 -0.35", "O 136 (In2Ga2) 3.70 0.74 0.02", "O 115 (InGa2Zn) 3.76 0.47 0.07", "Zn 56 (4 O) 3.84 -0.02 0.16", "O 124 (InGaZn2) 3.94 0.39 0.14", "O 85 (InGaZn2, was GaZn2) 3.94 -0.41 -0.14", "Zn 50 (4 O) 3.97 0.51 0.17"]}, "initial-state_shifts_in_r²SCAN_of_the_cell's_95_O": {"mean_change_from_the_perfect_film_of_the_12_within_4_Å_eV": 0.02, "greatest_eV": {"here": 0.85, "at_the_same_sites_in_the_perfect_film": 0.87}, "number_over_+0.8_eV": {"here": 1, "at_the_same_sites_in_the_perfect_film": 1}}, "mean_seconds_for_one_hole_on_16_vCPUs,_with_the_last_two_starting_from_r²SCAN's_orbitals": {"the start in PBEsol": 242, "r²SCAN": 389, "LAK": 453, "HSE06": 2845}, "run_times": ["r²SCAN ground state, with core levels and field gradients, in VASP, 2 runs (167 to 168 atoms): 433 to 471 s each on 16 vCPUs (AMD EPYC, Intel Xeon).", "single points with a core hole in r²SCAN, then LAK, then HSE06, in VASP, 3 runs (167 atoms): 3,241 to 4,838 s each on 16 vCPUs (AMD EPYC, Intel Xeon).", "LAK ground state, with core levels and field gradients, in VASP (167 atoms): 690 s on 16 vCPUs (Intel Xeon).", "HSE06 ground state, with core levels and field gradients, in VASP (167 atoms): 3,075 s on 16 vCPUs (AMD EPYC)."]}